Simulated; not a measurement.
{"formula": "Gd2US5", "space_group": "Pnma", "property": "Mössbauer parameters", "of": {"nucleus": "155Gd"}, "method": {"name": "r²SCAN", "program": "dft", "known_error": "In our tests its isomer shifts missed 17 measured ones by 0.02 mm/s on average, of a range of 0.7."}, "notes": ["The parameters are for atoms at rest. Velocities are for the γ ray of 86.5 keV. The coupling is eQVzz, for the ground level's tabulated quadrupole moment Q of +1270 mb (Stone, IAEA, INDC(NDS)-0833, 2021).", "The isomer shift is against a source in SmPd₃, from the density at the nucleus by a straight line that is fitted to the measured shifts of 17 sites. Thirteen of those sites are in closely related silicides, and none is in an oxide. In our tests on three metals, Vzz was 0.4 to 1.6 times the measured one.", "Spin–orbit coupling is left out, which can move the gradients at and beside Gd and U. In our tests it moved some heavy elements' by next to nothing, and Bi's in Bi₂Se₃ by over half.", "The gradients are those of the magnetic state, whose order, uneven filling of the orbitals or slight distortion can give a site a gradient or an asymmetry that the structure's symmetry forbids.", "The remaining notes are on the crystal's structure and ground state.", "A partly filled 5f shell has several states in r²SCAN, and a calculation can end in one that is up to 0.1 eV per atom above the lowest, with another gap and another ranking of the magnetic orders.", "The ground state's moments on uranium are the spins alone, without the orbital moments that spin–orbit coupling brings. The real moments on uranium, and their order, may be quite different, or they may vanish.", "r²SCAN puts the filled 5f levels of uranium too high and the empty ones too low, so the real gap may be much wider than r²SCAN's.", "With spin–orbit coupling a gap in r²SCAN is usually too narrow, so it needn't be nearer the real one than the gap without.", "r²SCAN can choose the wrong magnetic order, or give one to a crystal that really has none."], "caution": "The crystal's structure or ground state is in some doubt; see the notes after the results.", "values": {"sites": {"Gd": {"isomer_shift_mm_per_s": 0.64, "quadrupole_coupling_mm_per_s": 3.57, "Vzz_1e21_V_per_m2": 8.11, "asymmetry": 0.77, "Vzz_axis": "at 59° to its shortest bond (to S)"}}}, "structure": {"cell": {"a": 11.763, "b": 8.013, "c": 7.449}, "sites": [["Gd", "8d", 0.1784, 0.0011, 0.0153], ["U", "4c", 0.489, 0.25, 0.0768], ["S", "4c", 0.2164, 0.25, 0.2973], ["S", "4c", 0.3149, 0.25, 0.8264], ["S", "4c", 0.4996, 0.25, 0.4604], ["S", "8d", 0.0998, 0.0436, 0.6601]], "relaxed_in": "r²SCAN", "starting_structure": "a calculated one from the Materials Project"}, "ground_state": {"method": "r²SCAN", "program": "dft", "energy_above_hull_meV_per_atom": 0, "magnetic_order": "ferrimagnetic", "kind_of_order_is_decided_in_this_method": false}, "notes_on_the_results": {"notes": ["No hyperfine field is given, since in our tests at Eu and Gd its contact part was 3 to 8 times the whole measured field.", "The remaining notes are on the crystal's structure and ground state.", "The magnetic order is undecided, since the lowest states are too close to rank with confidence.", "The gap depends on the order: in r²SCAN and on the same k-points, another state, with opposed spins and no net moment, has a gap that is 0.13 eV wider."]}, "run_times": {"this_property": ["r²SCAN single point with electric field gradients (32 atoms, 64 k-points, spin-polarised): 5.2 min on 16 vCPUs (AMD EPYC)."]}}